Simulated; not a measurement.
{"formula": "Zn3Fe9(PO4)8", "space_group": "P-1", "property": "effective masses", "method": {"name": "r²SCAN+U without spin–orbit coupling or phonons, as the bare bands' conductivity masses, averaged over each edge's carriers at 300 K", "program": "The DFT code and BoltzTraP2 26.3.1"}, "notes": ["A carrier's mass is the harmonic mean over directions.", "The distance to the next band is the least at one k-point, among the states within 0.1 eV of the edge.", "A density-of-states mass is that of one band with both spins which would hold as many carriers.", "The moments are held in their order, which a real crystal may have lost at 300 K. Another order, even of nearly the same energy, can halve or double a heavy mass.", "Values are capped at 50 mₑ. A heavier mass is only rough, and the interpolation's noise can make it far too light.", "The calculated cell is nearly 2 copies of a smaller one. That folds the bands, so the next band can be the same one, brought from another wavevector.", "These masses can depend strongly on the U, and with the same U two codes differed by a quarter in one of our tests. Real carriers in such a crystal may hop as small polarons, which are left out.", "The remaining notes are on the crystal's structure and ground state.", "In our tests on oxides, the gap in r²SCAN with a U missed measured ones by 0.5 eV on average, and was about as often too wide as too narrow.", "r²SCAN+U can choose the wrong magnetic order, or give one to a crystal that really has none."], "caution": "Some of these results are doubtful; see the notes after them.", "values": {"electron_mass_mₑ": 0.69, "electron_masses_by_direction_mₑ": {"at 21° from the normal to the ac plane": 0.66, "at 17° from [111]": 0.68, "at 25° from [10−1]": 0.75}, "electron_density_of_states_mass_mₑ": 0.52, "effective_density_of_conduction_states_at_300_K_per_cm3": 9.4e+18, "distance_to_the_next_conduction_band_of_its_spin_eV": 0.1, "distance_to_the_conduction_bottom_of_the_other_spin_eV": 0.02, "hole_mass_mₑ": "over 50", "hole_masses_by_direction_mₑ": {"along c": 47, "at 7° from b": "over 50", "at 7° from the normal to the bc plane": "over 50"}, "hole_density_of_states_mass_mₑ": 25, "effective_density_of_valence_states_at_300_K_per_cm3": 3.2e+21, "distance_to_the_next_valence_band_of_its_spin_eV": 0.0, "distance_to_the_valence_top_of_the_other_spin_eV": 0.01}, "structure": {"cell": {"a": 6.041, "b": 9.523, "c": 10.443, "alpha": 89.88, "beta": 89.14, "gamma": 89.81}, "sites": [["Zn", "1a", 0, 0, 0], ["Zn", "2i", -0.0006, 0.7499, 0.5003], ["Fe", "1c", 0, 0.5, 0], ["Fe", "2i", 0.2616, 0.2599, 0.7818], ["Fe", "2i", 0.265, 0.491, 0.2822], ["Fe", "2i", 0.2648, 0.9895, 0.283], ["Fe", "2i", 0.2654, 0.7607, 0.7817], ["P", "2i", 0.2372, 0.0352, 0.5987], ["P", "2i", 0.2367, 0.2134, 0.0994], ["P", "2i", 0.2372, 0.5353, 0.599], ["P", "2i", 0.2412, 0.7172, 0.0998], ["O", "2i", 0.0265, 0.6094, 0.6607], ["O", "2i", 0.0267, 0.1097, 0.6599], ["O", "2i", 0.0269, 0.1397, 0.1615], ["O", "2i", 0.0325, 0.6436, 0.1629], ["O", "2i", 0.2189, 0.3739, 0.1024], ["O", "2i", 0.2235, 0.8774, 0.1033], ["O", "2i", 0.2209, 0.3751, 0.6021], ["O", "2i", 0.2207, 0.8749, 0.602], ["O", "2i", 0.2463, 0.0949, 0.4616], ["O", "2i", 0.2458, 0.595, 0.4619], ["O", "2i", 0.2443, 0.1548, 0.9622], ["O", "2i", 0.2484, 0.6594, 0.9626], ["O", "2i", 0.4278, 0.5891, 0.6814], ["O", "2i", 0.4273, 0.0889, 0.6813], ["O", "2i", 0.428, 0.1601, 0.1817], ["O", "2i", 0.4326, 0.6615, 0.1811]], "relaxed_in": "r²SCAN+U (U = 2.5 eV on Fe)", "starting_structure": "a calculated one from the Materials Project"}, "ground_state": {"method": "r²SCAN+U", "program": "dft", "energy_above_hull_meV_per_atom": 6, "magnetic_order": "ferrimagnetic", "kind_of_order_is_decided_in_this_method": false}, "notes_on_the_results": {"notes": ["Holes: 47.0 mₑ along c, 490 at 7° from b and 1100 at 7° from the normal to the bc plane, with a harmonic mean of 120. Their density-of-states mass, that of one band with both spins which would hold as many carriers as all their valleys do, is 25.4 mₑ. At the edge's own wavevector, the next band of its spin lies 0.02 eV lower. Among the states within 0.1 eV of the edge, that vertical distance falls to zero. The other spin's edge lies about 0.01 eV lower.", "The remaining notes are on the crystal's structure and ground state.", "The magnetic order is undecided, since most of the net moment is that of Fe spins, alone or in chains or layers, on which the other spins' couplings largely cancel, and no order was obtained that differs only in that these alternate."], "on_the_method": {"known_error": "We have no test on magnets or on bands as narrow as its holes', whose masses depend strongly on the functional and the U, and whose real carriers often hop as small polarons."}}, "run_times": {"this_property": ["r²SCAN+U single point with band energies, 8 runs (52 atoms, 64 k-points, spin-polarised): from 1.7 min (bands at 46 k-points) to 8.1 min (bands at 132 k-points) on 16 vCPUs, summing to 36 min.", "BoltzTraP2, band interpolation and Boltzmann transport (52 atoms, 17 bands, 435 irreducible k-points): 6 s on 4 vCPUs (AMD EPYC).", "Together these used 9.6 vCPU-hours."]}}